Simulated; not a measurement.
{"formula": "CdZnSe2", "space_group": "P3m1", "property": "point defect", "of": {"defect": "Al on Zn's site"}, "method": {"name": "HSE06 supercell at one k-point, with the atoms held where r²SCAN+rVV10 left them after a search in PBEsol, and corrected for its size", "program": "VASP 6.6.1, with our DFT code for the band gap and the permittivities, and pydefect 0.10.1 for the correction"}, "notes": ["Charges from +1 to −1 were calculated, in a supercell of 48 atoms whose images lie 10.7 Å apart. There, at one mean-value k-point, away from Γ, VASP relaxed eleven defect structures with PBEsol, and then, with r²SCAN+rVV10, the best at each charge that the defect held. A relaxation stops, often at its first step in the second functional, once it is predicted to gain under 4 meV more in the first or 8 meV in the second, and that gain is counted. One that runs out of steps may have up to 50 meV left. The size correction (after Kumagai and Oba) uses a static permittivity of 9.5 to 9.7 by axis.", "Only the nearest neighbours are listed, so longer bonds may be left out.", "A shallow level's depth isn't the hybrid's own, since the model takes its mass and permittivity from the study in r²SCAN.", "The remaining notes are on the crystal's structure and ground state.", "The gap in r²SCAN+rVV10 is typically 20 to 30% too narrow, by our tests."], "caution": "Some of these results are doubtful; see the notes after them.", "values": {"host_band_gap_eV": 1.76, "stable_charges": [1, 0], "transition_levels": [{"charges": "+1/0", "above_valence_band_eV": 1.74, "below_conduction_band_eV": 0.02, "kind": "shallow donor"}]}, "structure": {"cell": {"a": 4.13, "c": 6.857}, "sites": [["Cd", "1a", 0, 0, 0], ["Zn", "1b", "1/3", "2/3", 0.492], ["Se", "1a", 0, 0, 0.3836], ["Se", "1b", "1/3", "2/3", 0.8476]], "relaxed_in": "r²SCAN+rVV10", "starting_structure": "a calculated one from the Open Quantum Materials Database"}, "ground_state": {"method": "r²SCAN+rVV10", "program": "our DFT code", "energy_above_hull_meV_per_atom": 29, "magnetic_order": "none"}, "notes_on_the_results": {"notes": ["VASP then ran HSE06 on two of the defect's structures and on the perfect cell, with the atoms held. Those are the states that were stable in r²SCAN or might become so, and the hybrid hasn't tested any other charge. The valence-band top is the perfect cell's highest level, moved by r²SCAN's step from its k-point to the true top, and the gap of 1.8 eV is HSE06's by our DFT code.", "As the Fermi level rises through the gap, the defect's charge goes from +1 to 0. (+1/0) is shallow: no deeper state of its electron was found, and a hydrogen-like model with a calculated band mass of 0.12 free-electron masses binds it by roughly 0.019 eV. No negative state was found to be stable in the gap.", "Counting from the valence-band top, the study from r²SCAN+rVV10's energies, in the same gap, has (+1/0) shallow, about 0.019 eV from the conduction-band bottom by a hydrogen-like model.", "At a charge of +1, it has 4 Se at 2.40 to 2.46 Å, where Zn had 4 Se at 2.44 to 2.50 Å.", "In HSE06 some of the charge is in a band at a charge of 0, so that state is left out.", "At a charge of −1 the extra electrons spread widely from each of the search's usual starting structures that settled in PBEsol, whose conduction band lies too low. So four distorted starting structures were relaxed again at a k-point where that band lies 0.70 eV higher. The lowest structure that kept those electrons localised was relaxed in r²SCAN+rVV10 at the usual k-point, and kept them there too.", "These further numbers aren't settled. A state at a charge of 0 isn't counted, since some of the charge is in a band. If it is counted, then by HSE06's own states, at +1 and 0, (+1/0) lies 0.78 eV inside the conduction band. The energy of so spread an electron depends on the cell. At its one k-point, the perfect crystal's lowest empty level lies 1.13 eV above the conduction-band bottom, and the electron gains up to 0.11 eV by exchange with itself.", "The remaining notes are on the crystal's structure and ground state.", "Another structure of this formula, one built by analogy in space group I-42d, lies 25 meV per atom below the crystal."], "on_the_method": {"known_error": "Twenty donors' levels were 0.13 eV from measured ones on average, but the eight deeper than 0.1 eV were 0.3 off and the worst 1.2."}}, "run_times": {"this_property": ["Our DFT code, r²SCAN single point, 2 runs (4 atoms): 5 s (144 k-points) and 8 s (450 k-points) on 4 vCPUs (AMD EPYC).", "Our DFT code, r²SCAN single point with band energies, 2 runs (4 atoms, 144 k-points): 7 s (bands at 4 k-points) and 10 s (bands at 82 k-points) on 4 vCPUs (AMD EPYC).", "Our DFT code, HSE06 single point (4 atoms, 196 k-points): 22 s on 16 vCPUs (Intel Xeon).", "Our DFT code, r²SCAN single point with band energies (4 atoms, 240 k-points, bands at 4 k-points): 9 s on 4 vCPUs (Intel Xeon).", "Our DFT code, r²SCAN DFPT Γ-point phonons, permittivity and Born charges with their ground state (4 atoms, 288 k-points, 648-point k-mesh for the density and further k-points of its own for the field's response): 41 s on 16 vCPUs (Intel Xeon).", "pydefect, finite-size charge corrections, 12 runs: 2 to 4 s each on 4 vCPUs, summing to 29 s.", "Its runs, timed or not, include those on the perfect crystal, and the semilocal search for the defect's structures."]}}